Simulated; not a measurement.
{"material": "β-Ga₂O₃/β-AlIn₀.₅Ga₀.₅O₃ on β-Al₀.₂₅Ga₁.₇₅O₃(010)", "family": "junctions of β-Ga₂O₃'s alloys", "design": {"substrate": "beta-Al0.25Ga1.75O3", "face": "010", "first": "beta-Ga2O3", "second": "beta-AlIn0.5Ga0.5O3"}, "junction": "β-Ga₂O₃/β-AlIn₀.₅Ga₀.₅O₃ on β-Al₀.₂₅Ga₁.₇₅O₃(010)", "structure": "β-gallia", "substrate": "β-Al₀.₂₅Ga₁.₇₅O₃", "face": "(010)", "method": {"program": "dft", "version": "0.2.0 for most permittivities and relaxations of superlattices", "settings": "PAW at 520 eV. Each layer is relaxed in r²SCAN as a strained bulk crystal. Its band edges are those of a dielectric-dependent hybrid, which is PBE0 with its share of exact exchange set once to the inverse of the layer's electronic permittivity in r²SCAN. r²SCAN adds the shifts from a finer k-mesh and from spin–orbit coupling. The potentials at the atoms of an r²SCAN superlattice line up the two layers, whose middles are held while the interfaces relax, and the barriers are the mean of its two interfaces'."}, "check_against_measurements": {"summary": "The barrier for electrons was compared with 10 measured junctions of β-(Al,Ga)₂O₃ on β-Ga₂O₃ (Bhuiyan et al., 2020, 2021 and 2023; Wakabayashi et al., 2018), each a valence offset from photoemission plus measured gaps, with up to 52% Al, which was rounded to eighths. Its mean error was 0.07 eV in a value and 0.12 eV in a change between two junctions, but nine of the ten come from one laboratory and are uncertain by 0.15 to 0.2 eV, and four are on (100), which isn't offered here since its calculated value depends by up to 0.2 eV on where the alloy's cell is cut. The barrier for holes, on which the type of alignment rests, failed its check, and the face's effect, alloys with In or more Al, other substrates and the gaps are unchecked.", "properties": {"barrier for electrons": {"bar": "met", "least_change_taken_as_resolved": "0.2 eV"}}, "failed": {"barrier for holes": "an error in a change of 0.133 eV, against a bar of 0.06 and 0.125 for predicting no change"}}, "warnings": "An alloy is one small ordered cell, the interfaces are undoped, and the atoms don't vibrate. Whether a layer could be grown, or would relax its strain, separate or take another structure, is untested.", "definitions": "The barrier for electrons is the second layer's conduction edge less the first's, and that for holes is the first's valence edge less the second's. Of the four methods, the last is the result, and the only one that the check against measurements speaks of. The substrate only sets the lattice in the plane. Strain is positive under tension, against a lattice that in an alloy is interpolated linearly between calculated ones.", "barriers_from_the_first_layer_into_the_second_eV": {"r²SCAN": {"electrons": 0.031, "holes": -0.142}, "HSE06": {"electrons": -0.057, "holes": -0.143}, "dielectric-dependent hybrid": {"electrons": 0.022, "holes": 0.027}, "that hybrid with spin–orbit coupling": {"electrons": 0.022, "holes": 0.027}}, "calculated_alignment": "between straddling and staggered, as one barrier is under 0.1 eV", "layers": [{"material": "β-Ga₂O₃", "is_an_ordered_model_of_an_alloy": false, "strains_along_the_cell_vectors_in_the_plane_percent": [-0.41, -0.46], "principal_strains_in_the_plane_percent": [-0.48, -0.41], "strain_along_the_growth_percent": 0.27, "mean_bonds_A": {"Ga–O": 1.994, "Ga–O in tetrahedra": 1.841}, "electronic_permittivity_r2scan": 3.76, "share_of_exact_exchange": 0.266, "orbitals_of_the_edges_r2scan": {"valence": {"O 2p": 0.986, "Ga 4p": 0.005, "Ga 3d": 0.007}, "conduction": {"O 2s": 0.32, "O 2p": 0.01, "Ga 4s": 0.66, "Ga 4p": 0.01}}, "gap_eV": {"r²SCAN": 3.076, "HSE06": 4.225, "dielectric-dependent hybrid": 5.106, "that hybrid with spin–orbit coupling": 5.107}, "structure_before_relaxing_A": {"symbols": ["O", "O", "O", "O", "O", "O", "O", "O", "O", "O", "O", "O", "Ga", "Ga", "Ga", "Ga", "Ga", "Ga", "Ga", "Ga"], "cell": [[5.785, 0.0, 0.0], [-2.9179, 11.843862, 0.0], [0.0, 0.0, 3.047079]], "positions": [[0.154896, 1.954237, 0.0], [2.752158, 2.048988, 0.0], [0.039466, 5.874555, 0.0], [2.827633, 5.969306, 0.0], [0.114941, 9.794874, 0.0], [2.712203, 9.889625, 0.0], [4.286583, 0.047375, 1.523539], [1.573892, 3.872943, 1.523539], [4.171153, 3.967694, 1.523539], [-1.304054, 7.876168, 1.523539], [1.293208, 7.970919, 1.523539], [-1.419484, 11.796486, 1.523539], [2.976424, 4.026913, 0.0], [-0.109324, 7.816949, 0.0], [1.349626, 1.895018, 1.523539], [1.517474, 9.948844, 1.523539], [4.336464, 1.065948, 0.0], [-1.469364, 10.777914, 0.0], [-0.010414, 4.855983, 1.523539], [2.877514, 6.987878, 1.523539]]}, "structure_after_relaxing_A": {"symbols": ["O", "O", "O", "O", "O", "O", "O", "O", "O", "O", "O", "O", "Ga", "Ga", "Ga", "Ga", "Ga", "Ga", "Ga", "Ga"], "cell": [[5.785, 0.0, 0.0], [-2.9179, 11.843862, 0.0], [0.0, 0.0, 3.047164]], "positions": [[0.150551, 1.952329, -0.0], [2.751075, 2.05019, -0.0], [0.031508, 5.878118, -0.0], [2.835592, 5.965744, -0.0], [0.116024, 9.793672, -0.0], [2.716549, 9.891533, -0.0], [4.294542, 0.043813, 1.523582], [1.574974, 3.871741, 1.523582], [4.175499, 3.969602, 1.523582], [-1.3084, 7.87426, 1.523582], [1.292125, 7.972121, 1.523582], [-1.427442, 11.800049, 1.523582], [2.973762, 4.039016, -0.0], [-0.106662, 7.804845, 0.0], [1.352288, 1.882915, 1.523582], [1.514812, 9.960947, 1.523582], [4.333182, 1.069778, -0.0], [-1.466082, 10.774084, 0.0], [-0.007132, 4.852153, 1.523582], [2.874232, 6.991709, 1.523582]]}}, {"material": "β-AlIn₀.₅Ga₀.₅O₃", "is_an_ordered_model_of_an_alloy": true, "strains_along_the_cell_vectors_in_the_plane_percent": [-0.58, -1.59], "principal_strains_in_the_plane_percent": [-2.2, -0.33], "strain_along_the_growth_percent": 1.27, "mean_bonds_A": {"In–O": 2.126, "Al–O": 1.972, "Al–O in tetrahedra": 1.785, "Ga–O in tetrahedra": 1.829}, "electronic_permittivity_r2scan": 3.44, "share_of_exact_exchange": 0.291, "orbitals_of_the_edges_r2scan": {"valence": {"O 2p": 0.968, "Al 3p": 0.019}, "conduction": {"O 2s": 0.267, "O 2p": 0.132, "In 5s": 0.216, "In 5p": 0.022, "Al 3s": 0.104, "Al 3p": 0.01, "Ga 4s": 0.24, "Ga 4p": 0.01}}, "gap_eV": {"r²SCAN": 2.965, "HSE06": 4.024, "dielectric-dependent hybrid": 5.155, "that hybrid with spin–orbit coupling": 5.156}, "structure_before_relaxing_A": {"symbols": ["O", "O", "O", "O", "O", "O", "O", "O", "O", "O", "O", "O", "In", "In", "Al", "Al", "Al", "Al", "Ga", "Ga"], "cell": [[5.785, 0.0, 0.0], [-2.9179, 11.843862, 0.0], [0.0, 0.0, 3.091609]], "positions": [[0.154896, 1.954237, 0.0], [2.752158, 2.048988, 0.0], [0.039466, 5.874555, 0.0], [2.827633, 5.969306, 0.0], [0.114941, 9.794874, 0.0], [2.712203, 9.889625, 0.0], [4.286583, 0.047375, 1.545804], [1.573892, 3.872943, 1.545804], [4.171153, 3.967694, 1.545804], [-1.304054, 7.876168, 1.545804], [1.293208, 7.970919, 1.545804], [-1.419484, 11.796486, 1.545804], [2.976424, 4.026913, 0.0], [-0.109324, 7.816949, 0.0], [1.349626, 1.895018, 1.545804], [1.517474, 9.948844, 1.545804], [4.336464, 1.065948, 0.0], [-1.469364, 10.777914, 0.0], [-0.010414, 4.855983, 1.545804], [2.877514, 6.987878, 1.545804]]}, "structure_after_relaxing_A": {"symbols": ["O", "O", "O", "O", "O", "O", "O", "O", "O", "O", "O", "O", "In", "In", "Al", "Al", "Al", "Al", "Ga", "Ga"], "cell": [[5.785, 0.0, 0.0], [-2.9179, 11.843862, 0.0], [0.0, 0.0, 3.106846]], "positions": [[0.160501, 1.72873, 0.0], [2.71066, 1.794949, 0.0], [0.06452, 5.763288, 0.0], [2.80258, 6.080573, 0.0], [0.156439, 10.048913, 0.0], [2.706598, 10.115132, 0.0], [4.316988, 0.12391, 1.553423], [1.453603, 3.632158, 1.553423], [4.282529, 3.812964, 1.553423], [-1.415429, 8.030898, 1.553423], [1.413497, 8.211704, 1.553423], [-1.449889, 11.719952, 1.553423], [2.924389, 3.939276, 0.0], [-0.05729, 7.904585, 0.0], [1.286332, 1.694233, 1.553423], [1.580768, 10.149629, 1.553423], [4.327314, 0.985508, 0.0], [-1.460214, 10.858353, 0.0], [0.009222, 4.766872, 1.553423], [2.857878, 7.076989, 1.553423]]}}], "superlattice": {"thicknesses_A": {"β-AlIn₀.₅Ga₀.₅O₃": 10.9, "β-Ga₂O₃": 10.7}, "atoms_held": [2, 5, 9, 12, 16, 19, 22, 25, 29, 32, 36, 39, 44, 47, 50, 53, 58, 61, 64, 67, 71, 74, 78, 81, 85, 88, 93, 96, 100, 103, 107, 110, 113, 116, 121, 124, 127, 130, 135, 138], "structure_before_relaxing_A": {"symbols": ["O", "O", "O", "O", "O", "O", "O", "O", "O", "O", "O", "O", "O", "O", "O", "O", "O", "O", "O", "O", "O", "O", "O", "O", "O", "O", "O", "O", "O", "O", "O", "O", "O", "O", "O", "O", "O", "O", "O", "O", "O", "O", "In", "In", "In", "In", "In", "In", "In", "Al", "Al", "Al", "Al", "Al", "Al", "Al", "Al", "Al", "Al", "Al", "Al", "Al", "Al", "Ga", "Ga", "Ga", "Ga", "Ga", "Ga", "Ga", "O", "O", "O", "O", "O", "O", "O", "O", "O", "O", "O", "O", "O", "O", "O", "O", "O", "O", "O", "O", "O", "O", "O", "O", "O", "O", "O", "O", "O", "O", "O", "O", "O", "O", "O", "O", "O", "O", "O", "O", "O", "O", "Ga", "Ga", "Ga", "Ga", "Ga", "Ga", "Ga", "Ga", "Ga", "Ga", "Ga", "Ga", "Ga", "Ga", "Ga", "Ga", "Ga", "Ga", "Ga", "Ga", "Ga", "Ga", "Ga", "Ga", "Ga", "Ga", "Ga", "Ga"], "cell": [[5.785, 0.0, 0.0], [-2.9179, 11.843862, 0.0], [0.0, 0.0, 21.539035]], "positions": [[0.160501, 1.72873, 0.0], [0.160501, 1.72873, 3.106846], [0.160501, 1.72873, 6.213692], [0.160501, 1.72873, 9.320538], [2.71066, 1.794949, 3.106846], [2.71066, 1.794949, 6.213692], [2.71066, 1.794949, 9.320538], [0.06452, 5.763288, 0.0], [0.06452, 5.763288, 3.106846], [0.06452, 5.763288, 6.213692], [0.06452, 5.763288, 9.320538], [2.80258, 6.080573, 3.106846], [2.80258, 6.080573, 6.213692], [2.80258, 6.080573, 9.320538], [0.156439, 10.048913, 0.0], [0.156439, 10.048913, 3.106846], [0.156439, 10.048913, 6.213692], [0.156439, 10.048913, 9.320538], [2.706598, 10.115132, 3.106846], [2.706598, 10.115132, 6.213692], [2.706598, 10.115132, 9.320538], [4.316988, 0.12391, 1.553423], [4.316988, 0.12391, 4.660269], [4.316988, 0.12391, 7.767115], [1.453603, 3.632158, 1.553423], [1.453603, 3.632158, 4.660269], [1.453603, 3.632158, 7.767115], [1.453603, 3.632158, 10.873961], [4.282529, 3.812964, 1.553423], [4.282529, 3.812964, 4.660269], [4.282529, 3.812964, 7.767115], [-1.415429, 8.030898, 1.553423], [-1.415429, 8.030898, 4.660269], [-1.415429, 8.030898, 7.767115], [-1.415429, 8.030898, 10.873961], [1.413497, 8.211704, 1.553423], [1.413497, 8.211704, 4.660269], [1.413497, 8.211704, 7.767115], [-1.449889, 11.719952, 1.553423], [-1.449889, 11.719952, 4.660269], [-1.449889, 11.719952, 7.767115], [-1.449889, 11.719952, 10.873961], [2.924389, 3.939276, 0.0], [2.924389, 3.939276, 3.106846], [2.924389, 3.939276, 6.213692], [2.924389, 3.939276, 9.320538], [-0.05729, 7.904585, 3.106846], [-0.05729, 7.904585, 6.213692], [-0.05729, 7.904585, 9.320538], [1.286332, 1.694233, 1.553423], [1.286332, 1.694233, 4.660269], [1.286332, 1.694233, 7.767115], [1.580768, 10.149629, 1.553423], [1.580768, 10.149629, 4.660269], [1.580768, 10.149629, 7.767115], [1.580768, 10.149629, 10.873961], [4.327314, 0.985508, 0.0], [4.327314, 0.985508, 3.106846], [4.327314, 0.985508, 6.213692], [4.327314, 0.985508, 9.320538], [-1.460214, 10.858353, 3.106846], [-1.460214, 10.858353, 6.213692], [-1.460214, 10.858353, 9.320538], [0.009222, 4.766872, 1.553423], [0.009222, 4.766872, 4.660269], [0.009222, 4.766872, 7.767115], [2.857878, 7.076989, 1.553423], [2.857878, 7.076989, 4.660269], [2.857878, 7.076989, 7.767115], [2.857878, 7.076989, 10.873961], [0.150551, 1.952329, 12.397543], [0.150551, 1.952329, 15.444707], [0.150551, 1.952329, 18.491871], [2.751075, 2.05019, 12.397543], [2.751075, 2.05019, 15.444707], [2.751075, 2.05019, 18.491871], [2.751075, 2.05019, 0.0], [0.031508, 5.878118, 12.397543], [0.031508, 5.878118, 15.444707], [0.031508, 5.878118, 18.491871], [2.835592, 5.965744, 12.397543], [2.835592, 5.965744, 15.444707], [2.835592, 5.965744, 18.491871], [2.835592, 5.965744, 0.0], [0.116024, 9.793672, 12.397543], [0.116024, 9.793672, 15.444707], [0.116024, 9.793672, 18.491871], [2.716549, 9.891533, 12.397543], [2.716549, 9.891533, 15.444707], [2.716549, 9.891533, 18.491871], [2.716549, 9.891533, 0.0], [4.294542, 0.043813, 10.873961], [4.294542, 0.043813, 13.921125], [4.294542, 0.043813, 16.968289], [4.294542, 0.043813, 20.015453], [1.574974, 3.871741, 13.921125], [1.574974, 3.871741, 16.968289], [1.574974, 3.871741, 20.015453], [4.175499, 3.969602, 10.873961], [4.175499, 3.969602, 13.921125], [4.175499, 3.969602, 16.968289], [4.175499, 3.969602, 20.015453], [-1.3084, 7.87426, 13.921125], [-1.3084, 7.87426, 16.968289], [-1.3084, 7.87426, 20.015453], [1.292125, 7.972121, 10.873961], [1.292125, 7.972121, 13.921125], [1.292125, 7.972121, 16.968289], [1.292125, 7.972121, 20.015453], [-1.427442, 11.800049, 13.921125], [-1.427442, 11.800049, 16.968289], [-1.427442, 11.800049, 20.015453], [2.973762, 4.039016, 12.397543], [2.973762, 4.039016, 15.444707], [2.973762, 4.039016, 18.491871], [-0.106662, 7.804845, 12.397543], [-0.106662, 7.804845, 15.444707], [-0.106662, 7.804845, 18.491871], [-0.106662, 7.804845, 0.0], [1.352288, 1.882915, 10.873961], [1.352288, 1.882915, 13.921125], [1.352288, 1.882915, 16.968289], [1.352288, 1.882915, 20.015453], [1.514812, 9.960947, 13.921125], [1.514812, 9.960947, 16.968289], [1.514812, 9.960947, 20.015453], [4.333182, 1.069778, 12.397543], [4.333182, 1.069778, 15.444707], [4.333182, 1.069778, 18.491871], [-1.466082, 10.774084, 12.397543], [-1.466082, 10.774084, 15.444707], [-1.466082, 10.774084, 18.491871], [-1.466082, 10.774084, 0.0], [-0.007132, 4.852153, 10.873961], [-0.007132, 4.852153, 13.921125], [-0.007132, 4.852153, 16.968289], [-0.007132, 4.852153, 20.015453], [2.874232, 6.991709, 13.921125], [2.874232, 6.991709, 16.968289], [2.874232, 6.991709, 20.015453]]}, "structure_after_relaxing_A": {"symbols": ["O", "O", "O", "O", "O", "O", "O", "O", "O", "O", "O", "O", "O", "O", "O", "O", "O", "O", "O", "O", "O", "O", "O", "O", "O", "O", "O", "O", "O", "O", "O", "O", "O", "O", "O", "O", "O", "O", "O", "O", "O", "O", "In", "In", "In", "In", "In", "In", "In", "Al", "Al", "Al", "Al", "Al", "Al", "Al", "Al", "Al", "Al", "Al", "Al", "Al", "Al", "Ga", "Ga", "Ga", "Ga", "Ga", "Ga", "Ga", "O", "O", "O", "O", "O", "O", "O", "O", "O", "O", "O", "O", "O", "O", "O", "O", "O", "O", "O", "O", "O", "O", "O", "O", "O", "O", "O", "O", "O", "O", "O", "O", "O", "O", "O", "O", "O", "O", "O", "O", "O", "O", "Ga", "Ga", "Ga", "Ga", "Ga", "Ga", "Ga", "Ga", "Ga", "Ga", "Ga", "Ga", "Ga", "Ga", "Ga", "Ga", "Ga", "Ga", "Ga", "Ga", "Ga", "Ga", "Ga", "Ga", "Ga", "Ga", "Ga", "Ga"], "cell": [[5.785, 0.0, 0.0], [-2.9179, 11.843862, 0.0], [0.0, 0.0, 21.539035]], "positions": [[0.126632, 1.79547, 0.102042], [0.151212, 1.746391, 3.127213], [0.160501, 1.72873, 6.213692], [0.119772, 1.797696, 9.244092], [2.714432, 1.824692, 3.111632], [2.71066, 1.794949, 6.213692], [2.732449, 1.848886, 9.269083], [0.051593, 5.889618, 0.019166], [0.102814, 5.766239, 3.125304], [0.06452, 5.763288, 6.213692], [0.040685, 5.728773, 9.317991], [2.858834, 6.126827, 3.085258], [2.80258, 6.080573, 6.213692], [2.822698, 6.124244, 9.321076], [0.146882, 9.863835, 0.062284], [0.148907, 10.022583, 3.102994], [0.156439, 10.048913, 6.213692], [0.140993, 9.994768, 9.328533], [2.709117, 10.066031, 3.115696], [2.706598, 10.115132, 6.213692], [2.704045, 10.049494, 9.298021], [4.301587, 0.077005, 1.585093], [4.316988, 0.12391, 4.660269], [4.308545, 0.096511, 7.754689], [1.474341, 3.684041, 1.548953], [1.453603, 3.632158, 4.660269], [1.477252, 3.649602, 7.776188], [1.523562, 3.786093, 10.952975], [4.313826, 3.862595, 1.547909], [4.282529, 3.812964, 4.660269], [4.273477, 3.822851, 7.778802], [-1.31931, 7.973936, 1.404017], [-1.415429, 8.030898, 4.660269], [-1.410786, 8.044774, 7.782357], [-1.357644, 7.941176, 11.026563], [1.356682, 8.143432, 1.495303], [1.413497, 8.211704, 4.660269], [1.390769, 8.197886, 7.775898], [-1.444897, 11.764835, 1.628872], [-1.449889, 11.719952, 4.660269], [-1.450826, 11.726884, 7.76553], [-1.436602, 11.739559, 10.792436], [2.981514, 3.985652, -0.032023], [2.937107, 3.985997, 3.094594], [2.924389, 3.939276, 6.213692], [2.96086, 4.001659, 9.371187], [-0.076253, 7.874588, 3.073729], [-0.05729, 7.904585, 6.213692], [-0.089513, 7.843388, 9.371553], [1.305908, 1.748672, 1.608229], [1.286332, 1.694233, 4.660269], [1.306508, 1.719966, 7.741468], [1.526381, 10.079395, 1.604295], [1.580768, 10.149629, 4.660269], [1.569856, 10.116208, 7.748065], [1.523554, 10.060165, 10.807957], [4.323842, 0.997298, 0.07703], [4.321825, 0.997394, 3.114717], [4.327314, 0.985508, 6.213692], [4.318484, 0.991902, 9.276317], [-1.46857, 10.836869, 3.13025], [-1.460214, 10.858353, 6.213692], [-1.471318, 10.815791, 9.281908], [0.036316, 4.833956, 1.534596], [0.009222, 4.766872, 4.660269], [0.015608, 4.753052, 7.760269], [2.880637, 7.119874, 1.516083], [2.857878, 7.076989, 4.660269], [2.855946, 7.092947, 7.761087], [2.85853, 7.045743, 10.924657], [0.15393, 1.878399, 12.373822], [0.150551, 1.952329, 15.444707], [0.153615, 1.893712, 18.49882], [2.737704, 2.006967, 12.403834], [2.751075, 2.05019, 15.444707], [2.739958, 2.032416, 18.494422], [2.735403, 1.849194, 0.08143], [0.05238, 5.91855, 12.399689], [0.031508, 5.878118, 15.444707], [0.061539, 5.919319, 18.471236], [2.815896, 5.942352, 12.395296], [2.835592, 5.965744, 15.444707], [2.839757, 5.973613, 18.508351], [2.819177, 6.078932, 0.018882], [0.137584, 9.848482, 12.355828], [0.116024, 9.793672, 15.444707], [0.123297, 9.814344, 18.49438], [2.664397, 9.988403, 12.316506], [2.716549, 9.891533, 15.444707], [2.704526, 9.903734, 18.516163], [2.677566, 9.987662, 0.103052], [4.300772, 0.065642, 10.792837], [4.287015, 0.054336, 13.917918], [4.294542, 0.043813, 16.968289], [4.299677, 0.093018, 20.090143], [1.564126, 3.859896, 13.925046], [1.574974, 3.871741, 16.968289], [1.516192, 3.812201, 19.943802], [4.228591, 3.902779, 11.027461], [4.182023, 3.975823, 13.944881], [4.175499, 3.969602, 16.968289], [4.26221, 3.936141, 19.867924], [-1.315311, 7.88859, 13.941675], [-1.3084, 7.87426, 16.968289], [-1.28495, 7.910555, 19.997673], [1.355457, 8.114189, 10.939061], [1.306105, 7.992254, 13.917808], [1.292125, 7.972121, 16.968289], [1.303712, 8.022294, 20.028778], [-1.43544, 11.77422, 13.907123], [-1.427442, 11.800049, 16.968289], [-1.433689, 11.755113, 20.038627], [2.954478, 3.988185, 12.457437], [2.973762, 4.039016, 15.444707], [2.963664, 4.016911, 18.452132], [-0.082677, 7.867393, 12.452097], [-0.106662, 7.804845, 15.444707], [-0.094268, 7.842623, 18.473953], [-0.065336, 7.873866, -0.038985], [1.299123, 1.788785, 10.81073], [1.343259, 1.84744, 13.906916], [1.352288, 1.882915, 16.968289], [1.289307, 1.809807, 20.063503], [1.528607, 9.992799, 13.8965], [1.514812, 9.960947, 16.968289], [1.527826, 10.022969, 20.066371], [4.318285, 1.035126, 12.357642], [4.333182, 1.069778, 15.444707], [4.316224, 1.054187, 18.514387], [-1.474238, 10.775452, 12.355269], [-1.466082, 10.774084, 15.444707], [-1.470593, 10.775008, 18.494084], [-1.466125, 10.790966, 0.071115], [-0.002392, 4.822636, 10.927153], [-0.005514, 4.86419, 13.916116], [-0.007132, 4.852153, 16.968289], [0.013027, 4.8998, 19.986767], [2.878335, 6.98339, 13.916851], [2.874232, 6.991709, 16.968289], [2.88987, 7.050799, 20.002238]]}}, "run_times": ["r²SCAN relaxation of a strained layer in the DFT code, 2 runs (20 atoms): 21 s each on 16 vCPUs (AMD EPYC).", "r²SCAN bands and permittivity of a strained layer in the DFT code, 2 runs (20 atoms): 59 to 116 s each on 16 vCPUs (AMD EPYC, Intel Xeon).", "r²SCAN, HSE06, dielectric-dependent hybrid and spin–orbit levels of a strained layer in the DFT code, 2 runs (20 atoms): 73 to 137 s each on 16 vCPUs (AMD EPYC, Intel Xeon).", "r²SCAN relaxation of the superlattice (140 atoms): 165 s on 16 vCPUs (AMD EPYC)."]}